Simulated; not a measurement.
{"formula": "LaRu4Ge6", "space_group": "I-42m", "property": "Mössbauer parameters", "of": {"nucleus": "99Ru"}, "method": {"name": "r²SCAN", "program": "dft", "known_error": "In our tests its isomer shifts missed 11 measured ones by 0.06 mm/s on average, of a range of 1.9."}, "notes": ["The parameters are for atoms at rest. Velocities are for the γ ray of 89.4 keV. The coupling is eQVzz, for the excited level's tabulated quadrupole moment Q of +231 mb (Stone, IAEA, INDC(NDS)-0833, 2021).", "The isomer shift is against Ru metal, from the density at the nucleus by a straight line that is fitted to the measured shifts of 11 sites. Four of those are complex ions, which we calculated in salts of our own choice. We haven't compared this nucleus's calculated couplings with measured ones.", "Where the asymmetry is near 1, the signs and Vzz's axis say little."], "values": {"sites": {"Ru": {"isomer_shift_mm_per_s": -0.36, "quadrupole_coupling_mm_per_s": 0.4, "Vzz_1e21_V_per_m2": 5.16, "asymmetry": 0.87, "Vzz_axis": "at 83° to its shortest bond (to Ge)"}}}, "structure": {"cell": {"a": 6.555, "c": 9.091}, "sites": [["La", "2a", 0, 0, 0], ["Ru", "8i", 0.1703, 0.1703, 0.4129], ["Ge", "4c", 0, 0.5, 0], ["Ge", "8i", 0.1823, 0.1823, 0.6967]], "relaxed_in": "r²SCAN", "starting_structure": "a calculated one from the Open Quantum Materials Database"}, "ground_state": {"method": "r²SCAN", "program": "dft", "energy_above_hull_meV_per_atom": 57, "magnetic_order": "none"}, "notes_on_the_results": {"notes": ["By Löwdin's projections, Ru's d orbitals hold 7.47 electrons, and dxy + dx²−y² − (dxz + dyz)/2 − dz² is −0.06, with z along the axis of Vzz. These counts move charge from anions to cations, so they compare only between sites with like neighbours, and to about 0.03 electron. A positive imbalance makes Vzz more positive, but uneven p orbitals, which aren't counted, often outweigh it."]}, "run_times": {"this_property": ["r²SCAN single point with electric field gradients (11 atoms, 10×10×10 k-mesh): 16 s on 16 vCPUs (AMD EPYC).", "r²SCAN single point with electric field gradients (11 atoms, 8×8×8 k-mesh): 37 s on 4 vCPUs (AMD EPYC).", "r²SCAN single point (11 atoms, 8×8×8 k-mesh): 47 s on 4 vCPUs (AMD EPYC).", "Together these used 9.9 vCPU-minutes."]}}